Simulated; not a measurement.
{"series": "Ions by the loss of OH from TiFₙ(OH)2, in the gas", "what_changes": "the number of F ligands, n", "about": "These values are gathered from the members' own records, and the series may have further members that aren't given here. A pair of members is compared in the methods that have both. The methods disagree on it if two put it in opposite orders, each by more than any stated margin, and it's otherwise too close to tell if one is within that margin. Signs are counted likewise. A percentage is null where the mean size is within the margin. Agreement between methods doesn't show that they're right.", "quantities": [{"quantity": "the threshold at 0 K of dissociative attachment, with the electron on what is lost, in eV", "methods_and_checks": ["A threshold is the least energy that an electron has to bring for the parts at rest, with no barrier or resonance calculated, and a negative one means that the step gives out energy. Single points in PySCF, in a triple-zeta basis with diffuse functions (quadruple zeta for CCSD(T)), on ωB97X-D3(BJ) structures, with a shared spin–orbit shift and, unless the value is vertical, zero-point energy. A member may never have been made. Each ion has the lowest form that any start reached. Other isomers weren't searched for, and may lie lower. Thresholds of attachment aren't checked against measurements."], "members": [{"member": "e⁻ + TiF(OH)2 → TiF(OH) + OH⁻", "ωB97M-V": 3.4, "PBE0-D3(BJ)": 3.44, "r²SCAN-D4": 3.54, "B2GP-PLYP-D3(BJ)": 3.39, "CCSD(T)": 3.53}, {"member": "e⁻ + TiF2(OH)2 → TiF2(OH) + OH⁻", "ωB97M-V": 2.69, "PBE0-D3(BJ)": 2.84, "r²SCAN-D4": 3.11, "B2GP-PLYP-D3(BJ)": 2.82, "CCSD(T)": 2.83}], "agreement": {"margin": 0.05, "all methods": {"on_each_member's_sign": {"agree": 2, "disagree": 0}, "on_each_pair's_order": {"agree": 1, "disagree": 0}}, "PBE0-D3(BJ) against ωB97M-V": {"on_each_member's_sign": {"agree": 2, "disagree": 0}, "on_each_pair's_order": {"agree": 1, "disagree": 0}, "mean_difference": 0.095, "mean_absolute_difference_as_percent_of_the_mean_size": 3.1, "mean_absolute_difference_in_changes_between_members_as_percent_of_their_mean_size": 15.5}, "r²SCAN-D4 against ωB97M-V": {"on_each_member's_sign": {"agree": 2, "disagree": 0}, "on_each_pair's_order": {"agree": 1, "disagree": 0}, "mean_difference": 0.28, "mean_absolute_difference_as_percent_of_the_mean_size": 9.2, "mean_absolute_difference_in_changes_between_members_as_percent_of_their_mean_size": 39.4}, "B2GP-PLYP-D3(BJ) against ωB97M-V": {"on_each_member's_sign": {"agree": 2, "disagree": 0}, "on_each_pair's_order": {"agree": 1, "disagree": 0}, "mean_difference": 0.06, "mean_absolute_difference_as_percent_of_the_mean_size": 2.3, "mean_absolute_difference_in_changes_between_members_as_percent_of_their_mean_size": 19.7}, "CCSD(T) against ωB97M-V": {"on_each_member's_sign": {"agree": 2, "disagree": 0}, "on_each_pair's_order": {"agree": 1, "disagree": 0}, "mean_difference": 0.135, "mean_absolute_difference_as_percent_of_the_mean_size": 4.4, "mean_absolute_difference_in_changes_between_members_as_percent_of_their_mean_size": 1.4}}}, {"quantity": "the threshold at 0 K of dissociative ionisation, in eV", "methods_and_checks": ["A threshold is the least energy that an electron has to bring for the parts at rest, with no barrier or resonance calculated, and a negative one means that the step gives out energy. Single points in PySCF, in a triple-zeta basis with diffuse functions (quadruple zeta for CCSD(T)), on ωB97X-D3(BJ) structures, with a shared spin–orbit shift and, unless the value is vertical, zero-point energy. A member may never have been made. Each ion has the lowest form that any start reached. Other isomers weren't searched for, and may lie lower. The check that follows covers only the members that are marked as within it. On 16 measured thresholds of dissociative ionisation (of halomethanes, three hydrides and three carbonyls), ωB97M-V is off by a mean of 0.25 eV (2.1%), which passes the limit of 3% that was set beforehand, as do its trends."], "members": [{"member": "e⁻ + TiF(OH)2 → TiF(OH)⁺ + OH + 2 e⁻", "ωB97M-V": 12.36, "PBE0-D3(BJ)": 12.31, "r²SCAN-D4": 12.45, "B2GP-PLYP-D3(BJ)": 12.44, "CCSD(T)": 12.62}, {"member": "e⁻ + TiF2(OH)2 → TiF2(OH)⁺ + OH + 2 e⁻", "ωB97M-V": 13.11, "PBE0-D3(BJ)": 13.03, "r²SCAN-D4": 13.05, "B2GP-PLYP-D3(BJ)": 13.14, "CCSD(T)": 13.26}], "agreement": {"margin": 0.05, "all methods": {"on_each_member's_sign": {"agree": 2, "disagree": 0}, "on_each_pair's_order": {"agree": 1, "disagree": 0}}, "PBE0-D3(BJ) against ωB97M-V": {"on_each_member's_sign": {"agree": 2, "disagree": 0}, "on_each_pair's_order": {"agree": 1, "disagree": 0}, "mean_difference": -0.065, "mean_absolute_difference_as_percent_of_the_mean_size": 0.5, "mean_absolute_difference_in_changes_between_members_as_percent_of_their_mean_size": 4.0}, "r²SCAN-D4 against ωB97M-V": {"on_each_member's_sign": {"agree": 2, "disagree": 0}, "on_each_pair's_order": {"agree": 1, "disagree": 0}, "mean_difference": 0.015, "mean_absolute_difference_as_percent_of_the_mean_size": 0.6, "mean_absolute_difference_in_changes_between_members_as_percent_of_their_mean_size": 20.0}, "B2GP-PLYP-D3(BJ) against ωB97M-V": {"on_each_member's_sign": {"agree": 2, "disagree": 0}, "on_each_pair's_order": {"agree": 1, "disagree": 0}, "mean_difference": 0.055, "mean_absolute_difference_as_percent_of_the_mean_size": 0.4, "mean_absolute_difference_in_changes_between_members_as_percent_of_their_mean_size": 6.7}, "CCSD(T) against ωB97M-V": {"on_each_member's_sign": {"agree": 2, "disagree": 0}, "on_each_pair's_order": {"agree": 1, "disagree": 0}, "mean_difference": 0.205, "mean_absolute_difference_as_percent_of_the_mean_size": 1.6, "mean_absolute_difference_in_changes_between_members_as_percent_of_their_mean_size": 14.7}}}, {"quantity": "the threshold at 0 K of dissociative attachment, with the electron on what remains, in eV", "methods_and_checks": ["A threshold is the least energy that an electron has to bring for the parts at rest, with no barrier or resonance calculated, and a negative one means that the step gives out energy. Single points in PySCF, in a triple-zeta basis with diffuse functions (quadruple zeta for CCSD(T)), on ωB97X-D3(BJ) structures, with a shared spin–orbit shift and, unless the value is vertical, zero-point energy. A member may never have been made. Each ion has the lowest form that any start reached. Other isomers weren't searched for, and may lie lower. Thresholds of attachment aren't checked against measurements."], "members": [{"member": "e⁻ + TiF(OH)2 → TiF(OH)⁻ + OH", "note": "In the reference determinant of B2GP-PLYP-D3(BJ), TiF(OH)⁻ is a mixture of spins (⟨S²⟩ is 1.01, against 0.75 for a pure doublet), which makes B2GP-PLYP-D3(BJ) less sure.", "ωB97M-V": 4.34, "PBE0-D3(BJ)": 4.46, "r²SCAN-D4": 4.63, "B2GP-PLYP-D3(BJ)": 4.51, "CCSD(T)": 4.52}, {"member": "e⁻ + TiF2(OH)2 → TiF2(OH)⁻ + OH", "note": "In the reference determinant of CCSD(T), TiF2(OH)⁻ is a mixture of spins (⟨S²⟩ is 0.56, against 0.00 for a pure singlet), which makes CCSD(T) less sure.", "ωB97M-V": 3.69, "PBE0-D3(BJ)": 3.86, "r²SCAN-D4": 4.15, "B2GP-PLYP-D3(BJ)": 3.97, "CCSD(T)": 3.97}], "agreement": {"margin": 0.05, "all methods": {"on_each_member's_sign": {"agree": 2, "disagree": 0}, "on_each_pair's_order": {"agree": 1, "disagree": 0}}, "PBE0-D3(BJ) against ωB97M-V": {"on_each_member's_sign": {"agree": 2, "disagree": 0}, "on_each_pair's_order": {"agree": 1, "disagree": 0}, "mean_difference": 0.145, "mean_absolute_difference_as_percent_of_the_mean_size": 3.6, "mean_absolute_difference_in_changes_between_members_as_percent_of_their_mean_size": 7.7}, "r²SCAN-D4 against ωB97M-V": {"on_each_member's_sign": {"agree": 2, "disagree": 0}, "on_each_pair's_order": {"agree": 1, "disagree": 0}, "mean_difference": 0.375, "mean_absolute_difference_as_percent_of_the_mean_size": 9.3, "mean_absolute_difference_in_changes_between_members_as_percent_of_their_mean_size": 26.2}, "B2GP-PLYP-D3(BJ) against ωB97M-V": {"on_each_member's_sign": {"agree": 2, "disagree": 0}, "on_each_pair's_order": {"agree": 1, "disagree": 0}, "mean_difference": 0.225, "mean_absolute_difference_as_percent_of_the_mean_size": 5.6, "mean_absolute_difference_in_changes_between_members_as_percent_of_their_mean_size": 16.9}, "CCSD(T) against ωB97M-V": {"on_each_member's_sign": {"agree": 2, "disagree": 0}, "on_each_pair's_order": {"agree": 1, "disagree": 0}, "mean_difference": 0.23, "mean_absolute_difference_as_percent_of_the_mean_size": 5.7, "mean_absolute_difference_in_changes_between_members_as_percent_of_their_mean_size": 15.4}}}]}